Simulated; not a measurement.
{"formula": "TaZn2", "space_group": "P6_3/mmc", "property": "surface energy and work function", "of": {"face": "(1 0 -1 0)", "terminations": ["2 Zn, with 2 Zn at 0.75 Å and Ta2Zn at 1.46 Å beneath it as cut", "2 Zn, with Ta2Zn at 0.71 Å beneath it as cut"]}, "method": {"name": "r²SCAN on a slab", "program": "dft", "known_error": "In our r²SCAN tests, work functions were 0.2 eV too low on average and up to 0.7 (37 faces of 16 crystals), and five elements' mean surface energies within 21% of measurement; compounds' are untested."}, "notes": ["The surface stress is rough: in our test on one face of a metal, it went from 0.8 to 1.9 N/m with the mesh and the thickness.", "The cut breaks 34.8 Ta–Zn (2.90 to 2.94 Å), 24.9 Zn–Zn (2.50 to 2.59 Å) and 5.0 Ta–Ta (3.09 Å) bonds per nm², for the two new faces together.", "The slab's two sides differ, so its energy and stress are their means, and any pair of numbers is in the order of the terminations.", "The slab is bare and stoichiometric. A learned potential (PET-OMat) chose its cut and starting positions, from which r²SCAN relaxed it, with its middle held. A reconstruction may have been missed, and no other thickness was tried.", "The values leave out spin–orbit coupling."], "values": {"mean_surface_energy_J_per_m2": 2.19, "work_function_eV": [4.35, 4.48], "mean_tensile_surface_stress_averaged_over_directions_N_per_m": 2.2, "outer_atoms_move_out_from_slab_middle_A": [{"Zn": -0.18}, {"Zn": -0.01}]}, "structure": {"cell": {"a": 5.01, "c": 8.03}, "sites": [["Ta", "4f", "1/3", "2/3", 0.0679], ["Zn", "2a", 0, 0, 0], ["Zn", "6h", 0.8276, 0.6552, 0.25]], "relaxed_in": "r²SCAN", "starting_structure": "a calculated one from the Materials Project", "slab": {"atoms": 36, "thickness_A": 13.0, "surface_cell": {"a": 5.01, "b": 8.03, "gamma": 90.0}}}, "ground_state": {"method": "r²SCAN", "program": "dft", "energy_above_hull_meV_per_atom": 0, "magnetic_order": "none"}, "notes_on_the_results": {"notes": ["Another cut of this face gives 2.13 J/m²."]}, "run_times": {"this_property": ["The learned potential PET-OMat, first guess at the structure, which DFT may not use (12 atoms): 10 s on 4 vCPUs (Intel Xeon).", "The learned potential PET-OMat, screening and relaxations of candidate slabs, 3 runs (at most 112 atoms): from 63 s (1 face) to 4.0 min (12 faces) on 16 vCPUs (AMD EPYC), summing to 6.5 min.", "r²SCAN relaxation in a fixed cell, 4 runs (cell with vacuum): from 24 s (24 atoms, 64 k-points, 5 steps) to 2.4 min (36 atoms, 40 k-points, 5 steps) on 16 vCPUs (Intel Xeon), summing to 4.7 min.", "r²SCAN single point, 5 runs: from 39 s (24 atoms, 121 k-points, cell with vacuum) to 96 s (36 atoms, 77 k-points, cell with vacuum) on 16 vCPUs (Intel Xeon), summing to 5.7 min.", "r²SCAN single point, 2 runs (12 atoms): 35 s (1,089 k-points) and 2.2 min (1,155 k-points) on 4 vCPUs (Intel Xeon).", "Together these used 4.7 vCPU-hours.", "These runs were for 4 cuts of its faces together."]}}